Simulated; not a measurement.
{"formula": "HfTiMnCo", "space_group": "P4mm", "property": "relaxed structure and formation energy", "method": {"name": "r²SCAN", "program": "dft", "known_error": "On magnetic metals in our tests, it missed measured formation enthalpies by 0.08 eV per atom and volumes by 2% on average. Its competing phases and elements may have used any of our builds. Put on one zero, their energies agreed within 0.13 meV per atom in nine of ten, but about one magnetic run in fifty ended in another state."}, "notes": ["A learned potential took the relaxation's first steps, and DFT finished it. No distortion of lower symmetry was looked for, except any that an order of spins or orbitals brings, so the crystal may be unstable against one.", "The values with spin–orbit coupling rest on a further run, with no atom moved and the spins started along c. All the others leave it out.", "The hull is built from a list of measured and predicted phases of these elements, in the same method. Most of those were relaxed by a learned potential and then loosely by DFT, which in a few left the potential's cell as it was.", "In our tests the cohesive energies of 22 transition metals missed by 0.4 eV per atom on average, and a compound carries its elements' errors in proportion.", "The states at the Fermi level are averaged over about 0.1 eV.", "Our list of phases has no other structure of this formula, so none was compared.", "r²SCAN puts the magnetic metals Cr, Fe and Co too low in energy beside many of their compounds, so one that has been made can seem unstable, most of all where that element is among its competing phases. In our tests, the formation energies of CoSb, Co₂P, Zr₂Co, HfCo₂, FeGe, FeSi and Cr₃Si lay about 0.1 to 0.2 eV per atom above measured ones, but those of Pt's alloys with Cr or Fe (CrPt₃, FePt, FePt₃ and Fe₃Pt) lay about as far below.", "r²SCAN can give a metal moments that are too large, or that the real one lacks, and can choose the wrong order."], "structure": {"cell": {"a": 3.07, "c": 6.083}, "sites": [["Hf", "1a", 0, 0, 0], ["Ti", "1a", 0, 0, 0.488], ["Mn", "1b", 0.5, 0.5, 0.2607], ["Co", "1b", 0.5, 0.5, 0.7347]], "relaxed_in": "r²SCAN", "before_relaxation": {"source": "a calculated one from the Alexandria database", "space_group": "P4mm", "cell": {"a": 3.071, "c": 6.081}, "sites": [["Hf", "1a", 0, 0, 0], ["Ti", "1a", 0, 0, 0.4917], ["Mn", "1b", 0.5, 0.5, 0.2632], ["Co", "1b", 0.5, 0.5, 0.7369]]}}, "values": {"formation_energy_eV_per_atom": -0.223, "energy_above_hull_meV_per_atom": 61, "cohesive_energy_eV_per_atom": 4.97, "band_gap_eV": 0.0, "states_at_fermi_level_per_eV_per_atom": 0.28, "unenhanced_sommerfeld_coefficient_mJ_per_K2_per_mol_of_atoms": 0.67, "density_g_per_cm3": 9.86, "volume_Å3_per_atom": 14.33, "magnetic_order": "antiferromagnetic", "kind_of_order_is_decided_in_this_method": true, "net_moment_μB_per_formula_unit": 0.0, "formation_energy_with_spin_orbit_eV_per_atom": -0.23, "band_gap_with_spin_orbit_eV": 0.0, "states_at_fermi_level_with_spin_orbit_per_eV_per_atom": 0.29, "dimensions_of_bonding": 3, "is_polar": true, "nearest_neighbours_Å": {"Ti–Mn": 2.57, "Ti–Co": 2.64, "Hf–Mn": 2.69}, "neighbours": {"Hf": "4 Mn at 2.69 Å, 4 Co at 2.70 Å, 2 Ti at 2.97 and 3.11 Å and 4 Hf at 3.07 Å", "Ti": "4 Mn at 2.57 Å, 4 Co at 2.64 Å, 2 Hf at 2.97 and 3.11 Å and 4 Ti at 3.07 Å", "Mn": "4 Ti at 2.57 Å, 4 Hf at 2.69 Å, 1 Co at 2.88 Å and 4 Mn at 3.07 Å", "Co": "4 Ti at 2.64 Å, 4 Hf at 2.70 Å, 1 Mn at 2.88 Å and 4 Co at 3.07 Å"}, "lowest_mixture_of_other_formulas": [{"formula": "Ti2MnCo", "space_group": "P4/mmm", "share_of_atoms": 0.5, "formation_energy_eV_per_atom": -0.291, "structure_is_from": "OQMD"}, {"formula": "HfCo", "space_group": "Pm-3m", "share_of_atoms": 0.25, "formation_energy_eV_per_atom": -0.412, "structure_is_from": "the Materials Project"}, {"formula": "HfMn2", "space_group": "P6_3/mmc", "share_of_atoms": 0.188, "formation_energy_eV_per_atom": -0.192, "structure_is_from": "the Materials Project"}, {"formula": "Hf", "share_of_atoms": 0.062}], "energy_above_that_mixture_meV_per_atom": 61}, "notes_on_the_results": {"notes": ["The formation energy is relative to hcp Hf, ω-Ti (lower in r²SCAN than its usual form), antiferromagnetic δ-Mn (lower in r²SCAN than its usual form) and ferromagnetic fcc Co (lower in r²SCAN than its usual form).", "Its electrons could fill whole bands, but these overlap the next by at least 0.86 eV."]}, "run_times": {"relaxation_and_ground_state": ["The learned potential PET-OMat, first guess at the structure, which DFT may not use (4 atoms): 9 s on 4 vCPUs (AMD EPYC).", "r²SCAN single point, 20 runs: from 8 s (4 atoms, 810 k-points, light settings) to 2.0 min (16 atoms, 196 k-points, spin-polarised, light settings) on 4 vCPUs (AMD EPYC), summing to 9.8 min.", "r²SCAN single point, 2 runs (spin-polarised): 38 s (16 atoms, 256 k-points, light settings) and 44 s (8 atoms, 1,800 k-points) on 16 vCPUs (AMD EPYC).", "r²SCAN relaxation, 2 runs (4 atoms, spin-polarised): 29 s (648 k-points, 6 steps) and 33 s (512 k-points, 7 steps) on 4 vCPUs (AMD EPYC).", "r²SCAN relaxation, 4 runs (spin-polarised): from 14 s (8 atoms, 324 k-points, 4 steps) to 54 s (4 atoms, 3,388 k-points, 6 steps) on 16 vCPUs (AMD EPYC), summing to 2.5 min.", "r²SCAN single point, 4 runs (spin-polarised, light settings): from 27 s (4 atoms, 648 k-points) to 2.2 min (8 atoms, 360 k-points) on 4 vCPUs (AMD EPYC), summing to 4.2 min.", "r²SCAN single point with band energies (8 atoms, 1,800 k-points, bands at 196 k-points, spin-polarised): 40 s on 16 vCPUs (AMD EPYC).", "r²SCAN single point with density of states (8 atoms, 200 k-points, 1,600-point k-mesh for the density of states, spin-polarised): 13 s on 16 vCPUs (AMD EPYC).", "r²SCAN+SOC single point with density of states (8 atoms, 200 k-points, 1,600-point k-mesh for the density of states): 34 s on 16 vCPUs (AMD EPYC).", "Together these used 2.4 vCPU-hours."]}}